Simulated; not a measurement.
{"series": "A free film of polar orthorhombic (Pca2₁) HfO2 with (001) faces, with its lattice free, bare", "what_changes": "the thickness", "about": "These values are gathered from the members' own records, and the series may have further members that aren't given here. A pair of members is compared in the methods that have both. The methods disagree on it if two put it in opposite orders, each by more than any stated margin, and it's otherwise too close to tell if one is within that margin. Signs are counted likewise. A percentage is null where the mean size is within the margin. Agreement between methods doesn't show that they're right.", "quantities": [{"quantity": "the film's energy over the compound's usual crystal, in meV per cation", "methods_and_checks": ["Single points, in VASP unless another code is named, on r²SCAN+rVV10 structures that the learned potential PET-MAD searched, at 0 K with static nuclei. One-shot HSE06 is HSE06's energy and levels on r²SCAN+rVV10's orbitals, without self-consistency. r²SCAN+rVV10's bare surface energies, as means over Wulff shapes, against 17 measured on oxides, nearly all by calorimetry on powders: 28% off on average (our mark is 25%), and 7 are too large in size; the changes between them are 79% off (mark 50%), and 37 of 49 go the right way. This missed our marks. The measurements disagree too: monoclinic ZrO2 has 3.45 J/m² by its heat of solution (Radha et al., 2009), and 1.93 by that of adsorbing water (Drazin and Castro, 2015). r²SCAN+rVV10's shifts of the outer atoms, against 18 from diffraction on TiO2, Al2O3, MgO and ZnO: 64% off on average (our mark is 40%), and 12 are too large in size; 16 of 18 have the right sign. This missed our marks. A search with twice the effort, from another seed, found a lower form, by over 0.02 J/m², in 0 of 40 bare films that keep their phase. The largest gain was 0.00 J/m², or 0% of their mean surface energy. The records give the forms so found, but a film with no such start may have missed as much."], "members": [{"member": "2 layers", "note": "It has left its phase, as it was cut. DFT relaxed no start in that phase.", "r²SCAN+rVV10": 929.2, "r²SCAN": 748.8, "PBEsol": 699.0, "LDA": 885.1, "one-shot HSE06": 619.7, "HSE06": 619.0}, {"member": "4 layers", "note": "It has left its phase, as it was cut. DFT relaxed no start in that phase.", "r²SCAN+rVV10": 649.1, "r²SCAN": 554.1, "PBEsol": 529.7, "LDA": 628.5, "one-shot HSE06": 488.8, "HSE06": 488.1}, {"member": "6 layers", "note": "It has left its phase, as it was cut. DFT relaxed no start in that phase.", "r²SCAN+rVV10": 498.9, "r²SCAN": 430.8, "PBEsol": 413.8, "LDA": 482.0, "one-shot HSE06": 384.6, "HSE06": 383.4}, {"member": "8 layers", "note": "It has left its phase, as it was cut. DFT relaxed no start in that phase.", "r²SCAN+rVV10": 388.8, "r²SCAN": 336.0, "PBEsol": 322.7, "LDA": 373.8, "one-shot HSE06": 300.7, "HSE06": 299.7}], "agreement": {"margin": 8.0, "all methods": {"on_each_member's_sign": {"agree": 4, "disagree": 0}, "on_each_pair's_order": {"agree": 6, "disagree": 0}}, "r²SCAN against r²SCAN+rVV10": {"on_each_member's_sign": {"agree": 4, "disagree": 0}, "on_each_pair's_order": {"agree": 6, "disagree": 0}, "mean_difference": -99.1, "mean_absolute_difference_as_percent_of_the_mean_size": 16.1, "mean_absolute_difference_in_changes_between_members_as_percent_of_their_mean_size": 23.1}, "PBEsol against r²SCAN+rVV10": {"on_each_member's_sign": {"agree": 4, "disagree": 0}, "on_each_pair's_order": {"agree": 6, "disagree": 0}, "mean_difference": -125.0, "mean_absolute_difference_as_percent_of_the_mean_size": 20.3, "mean_absolute_difference_in_changes_between_members_as_percent_of_their_mean_size": 29.7}, "LDA against r²SCAN+rVV10": {"on_each_member's_sign": {"agree": 4, "disagree": 0}, "on_each_pair's_order": {"agree": 6, "disagree": 0}, "mean_difference": -24.2, "mean_absolute_difference_as_percent_of_the_mean_size": 3.9, "mean_absolute_difference_in_changes_between_members_as_percent_of_their_mean_size": 5.1}, "one-shot HSE06 against r²SCAN+rVV10": {"on_each_member's_sign": {"agree": 4, "disagree": 0}, "on_each_pair's_order": {"agree": 6, "disagree": 0}, "mean_difference": -168.0, "mean_absolute_difference_as_percent_of_the_mean_size": 27.3, "mean_absolute_difference_in_changes_between_members_as_percent_of_their_mean_size": 40.1}, "HSE06 against r²SCAN+rVV10": {"on_each_member's_sign": {"agree": 4, "disagree": 0}, "on_each_pair's_order": {"agree": 6, "disagree": 0}, "mean_difference": -169.0, "mean_absolute_difference_as_percent_of_the_mean_size": 27.4, "mean_absolute_difference_in_changes_between_members_as_percent_of_their_mean_size": 40.0}}}, {"quantity": "the film's gap, in eV", "methods_and_checks": ["Single points, in VASP unless another code is named, on r²SCAN+rVV10 structures that the learned potential PET-MAD searched, at 0 K with static nuclei. One-shot HSE06 is HSE06's energy and levels on r²SCAN+rVV10's orbitals, without self-consistency. The crystals' ionisation energies in HSE06, one-shot or self-consistent, against 9 from photoemission on oxides and GaN: 7% off on average (our mark is 10%), and 3 are too large in size; the changes between them are 71% off (mark 50%), and 24 of 27 go the right way. This missed our marks. A search with twice the effort, from another seed, found a lower form, by over 0.02 J/m², in 0 of 40 bare films that keep their phase. The largest gain was 0.00 J/m², or 0% of their mean surface energy. The records give the forms so found, but a film with no such start may have missed as much. One-shot gaps are wider than self-consistent ones by 10% in TiO2, 32% in CeO2, and within 5% of them in our other compounds that had both."], "members": [{"member": "2 layers", "note": "It has left its phase, as it was cut. DFT relaxed no start in that phase.", "r²SCAN+rVV10": 5.61, "one-shot HSE06": 6.91, "HSE06": 6.79}, {"member": "4 layers", "note": "It has left its phase, as it was cut. DFT relaxed no start in that phase.", "r²SCAN+rVV10": 4.94, "one-shot HSE06": 6.25, "HSE06": 6.11}, {"member": "6 layers", "note": "It has left its phase, as it was cut. DFT relaxed no start in that phase.", "r²SCAN+rVV10": 4.6, "one-shot HSE06": 5.85, "HSE06": 5.73}, {"member": "8 layers", "note": "It has left its phase, as it was cut. DFT relaxed no start in that phase.", "r²SCAN+rVV10": 4.46, "one-shot HSE06": 5.69, "HSE06": 5.56}], "agreement": {"margin": 0.05, "all methods": {"on_each_member's_sign": {"agree": 4, "disagree": 0}, "on_each_pair's_order": {"agree": 6, "disagree": 0}}, "one-shot HSE06 against r²SCAN+rVV10": {"on_each_member's_sign": {"agree": 4, "disagree": 0}, "on_each_pair's_order": {"agree": 6, "disagree": 0}, "mean_difference": 1.27, "mean_absolute_difference_as_percent_of_the_mean_size": 26.0, "mean_absolute_difference_in_changes_between_members_as_percent_of_their_mean_size": 7.7}, "HSE06 against r²SCAN+rVV10": {"on_each_member's_sign": {"agree": 4, "disagree": 0}, "on_each_pair's_order": {"agree": 6, "disagree": 0}, "mean_difference": 1.15, "mean_absolute_difference_as_percent_of_the_mean_size": 23.4, "mean_absolute_difference_in_changes_between_members_as_percent_of_their_mean_size": 7.4}}}, {"quantity": "the mean strain of the free lattice, in per cent", "methods_and_checks": ["Single points, in VASP unless another code is named, on r²SCAN+rVV10 structures that the learned potential PET-MAD searched, at 0 K with static nuclei. One-shot HSE06 is HSE06's energy and levels on r²SCAN+rVV10's orbitals, without self-consistency. It hasn't been checked against measurements. A search with twice the effort, from another seed, found a lower form, by over 0.02 J/m², in 0 of 40 bare films that keep their phase. The largest gain was 0.00 J/m², or 0% of their mean surface energy. The records give the forms so found, but a film with no such start may have missed as much."], "members": [{"member": "2 layers", "note": "It has left its phase, as it was cut. DFT relaxed no start in that phase.", "r²SCAN+rVV10": -1.1}, {"member": "4 layers", "note": "It has left its phase, as it was cut. DFT relaxed no start in that phase.", "r²SCAN+rVV10": -1.36}, {"member": "6 layers", "note": "It has left its phase, as it was cut. DFT relaxed no start in that phase.", "r²SCAN+rVV10": -0.86}, {"member": "8 layers", "note": "It has left its phase, as it was cut. DFT relaxed no start in that phase.", "r²SCAN+rVV10": -0.55}]}, {"quantity": "the vacuum's level beside the polarisation's negative face, over that beside its positive one, in eV", "methods_and_checks": ["Single points, in VASP unless another code is named, on r²SCAN+rVV10 structures that the learned potential PET-MAD searched, at 0 K with static nuclei. One-shot HSE06 is HSE06's energy and levels on r²SCAN+rVV10's orbitals, without self-consistency. It hasn't been checked against measurements. A search with twice the effort, from another seed, found a lower form, by over 0.02 J/m², in 0 of 40 bare films that keep their phase. The largest gain was 0.00 J/m², or 0% of their mean surface energy. The records give the forms so found, but a film with no such start may have missed as much."], "members": [{"member": "2 layers", "note": "It has left its phase, as it was cut. DFT relaxed no start in that phase.", "r²SCAN+rVV10": 0.0, "r²SCAN": 0.0, "PBEsol": 0.0, "LDA": 0.0}, {"member": "4 layers", "note": "It has left its phase, as it was cut. DFT relaxed no start in that phase.", "r²SCAN+rVV10": 0.0, "r²SCAN": 0.0, "PBEsol": 0.0, "LDA": 0.0}, {"member": "6 layers", "note": "It has left its phase, as it was cut. DFT relaxed no start in that phase.", "r²SCAN+rVV10": 0.0, "r²SCAN": 0.0, "PBEsol": 0.0, "LDA": 0.0}, {"member": "8 layers", "note": "It has left its phase, as it was cut. DFT relaxed no start in that phase.", "r²SCAN+rVV10": 0.0, "r²SCAN": 0.0, "PBEsol": 0.0, "LDA": 0.0}], "agreement": {"margin": 0.05, "all methods": {"on_each_member's_sign": {"agree": 0, "disagree": 0, "too_close_to_tell": 4}, "on_each_pair's_order": {"agree": 0, "disagree": 0, "too_close_to_tell": 6}}, "r²SCAN against r²SCAN+rVV10": {"on_each_member's_sign": {"agree": 0, "disagree": 0, "too_close_to_tell": 4}, "on_each_pair's_order": {"agree": 0, "disagree": 0, "too_close_to_tell": 6}, "mean_difference": 0.0, "mean_absolute_difference_as_percent_of_the_mean_size": null, "mean_absolute_difference_in_changes_between_members_as_percent_of_their_mean_size": null}, "PBEsol against r²SCAN+rVV10": {"on_each_member's_sign": {"agree": 0, "disagree": 0, "too_close_to_tell": 4}, "on_each_pair's_order": {"agree": 0, "disagree": 0, "too_close_to_tell": 6}, "mean_difference": 0.0, "mean_absolute_difference_as_percent_of_the_mean_size": null, "mean_absolute_difference_in_changes_between_members_as_percent_of_their_mean_size": null}, "LDA against r²SCAN+rVV10": {"on_each_member's_sign": {"agree": 0, "disagree": 0, "too_close_to_tell": 4}, "on_each_pair's_order": {"agree": 0, "disagree": 0, "too_close_to_tell": 6}, "mean_difference": 0.0, "mean_absolute_difference_as_percent_of_the_mean_size": null, "mean_absolute_difference_in_changes_between_members_as_percent_of_their_mean_size": null}}}]}